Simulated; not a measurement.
{"formula": "SrIn5", "space_group": "P6/mmm", "property": "relaxed structure and formation energy", "method": {"name": "r²SCAN", "program": "dft", "known_error": "On alloys and other crystals with few anions or none in our tests, it missed measured formation enthalpies by 0.05 eV per atom and volumes by 1.5% on average. Its competing phases and elements may have used any of our builds. Put on one zero, their energies agreed within 0.13 meV per atom in nine of ten, but about one magnetic run in fifty ended in another state."}, "notes": ["A learned potential took the relaxation's first steps, and DFT finished it. No distortion of lower symmetry was looked for, except any that an order of spins or orbitals brings, so the crystal may be unstable against one.", "The hull is built from a list of measured and predicted phases of these elements, in the same method. Most of those were relaxed by a learned potential and then loosely by DFT, which in a few left the potential's cell as it was.", "The states at the Fermi level are averaged over about 0.1 eV.", "A label such as In1 counts that element's sites, in the structure's order.", "The formation energy is relative to fcc Sr (ferromagnetic in r²SCAN, unlike the real metal; the moments lower that metal by about 8 meV per Sr atom) and tetragonal In."], "caution": "Some of these results are doubtful; see the notes after them.", "structure": {"cell": {"a": 5.195, "c": 7.129}, "sites": [["Sr", "1a", 0, 0, 0], ["In", "1b", 0, 0, 0.5], ["In", "4h", "1/3", "2/3", 0.2759]], "relaxed_in": "r²SCAN", "before_relaxation": {"source": "a calculated one from the Alexandria database", "space_group": "P6/mmm", "cell": {"a": 5.383, "c": 6.727}, "sites": [["Sr", "1a", 0, 0, 0], ["In", "1b", 0, 0, 0.5], ["In", "4h", "1/3", "2/3", 0.263]]}}, "values": {"formation_energy_eV_per_atom": -0.301, "energy_above_hull_meV_per_atom": 42, "cohesive_energy_eV_per_atom": 2.6, "band_gap_eV": 0.0, "states_at_fermi_level_per_eV_per_atom": 0.47, "unenhanced_sommerfeld_coefficient_mJ_per_K2_per_mol_of_atoms": 1.1, "density_g_per_cm3": 6.59, "volume_Å3_per_atom": 27.77, "magnetic_order": "none", "dimensions_of_bonding": 3, "is_polar": false, "nearest_neighbours_Å": {"In–In": 3.0, "Sr–In": 3.56}, "neighbours": {"Sr": "14 In (2 at 3.56 and 12 at 3.59 Å)", "In1": "12 In at 3.40 Å and 2 Sr at 3.56 Å", "In2": "7 In (3 at 3.00, 1 at 3.19 and 3 at 3.40 Å) and 3 Sr at 3.59 Å"}, "lowest_mixture_of_other_formulas": [{"formula": "SrIn6", "space_group": "P4/nbm", "share_of_atoms": 0.583, "formation_energy_eV_per_atom": -0.297, "structure_is_from": "Alexandria"}, {"formula": "SrIn4", "space_group": "I4/mmm", "share_of_atoms": 0.417, "formation_energy_eV_per_atom": -0.407, "structure_is_from": "the Materials Project"}], "energy_above_that_mixture_meV_per_atom": 42}, "notes_on_the_results": {"notes": ["Learned potentials relaxed some other structures of this formula and put them higher, and DFT didn't calculate them, so one may still be lower.", "The relaxed crystal is itself among the listed phases, one from Alexandria.", "No moments survive from a start with parallel spins."]}, "run_times": {"relaxation_and_ground_state": ["The learned potential PET-MAD, first guess at the structure, which DFT may not use (6 atoms): 10 s on 4 vCPUs (AMD EPYC).", "r²SCAN single point, 4 runs (6 atoms): from 6 s (245 k-points, light settings) to 14 s (700 k-points) on 4 vCPUs (AMD EPYC), summing to 39 s.", "r²SCAN relaxation (6 atoms, 294 k-points, 6 steps): 14 s on 4 vCPUs (AMD EPYC).", "r²SCAN relaxation (6 atoms, 700 k-points, 5 steps): 7 s on 16 vCPUs (AMD EPYC).", "r²SCAN single point with band energies (6 atoms, 384 k-points, bands at 129 k-points): 19 s on 4 vCPUs (AMD EPYC).", "Together these used 7.3 vCPU-minutes."]}}